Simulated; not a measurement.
{"material": "amorphous Nb₀.₈Ba₀.₂O₂.₂ on monolayer WS₂", "family": "amorphous insulators on monolayer channels", "design": {"channel": "WS2", "host": "Nb", "guest": "Ba", "share": 0.2, "nitrogen": 0}, "what": "one cell of amorphous Nb₀.₈Ba₀.₂O₂.₂", "formula": "Ba6Nb24O66", "method": "Quenched from the melt with the learned potential PET-MAD, which also gave the vibrations, and relaxed with its cell in r²SCAN (our DFT code). The gap with vibrations is from one snapshot, so its difference from the gap at rest is noisy. A gap is at Γ. It passes over one filled level for every 20 anions, and up to as many empty ones that are spread over fewer than ten atoms. The number of empty levels that are passed over is 1 in r²SCAN, 1 in HSE06, and in dielectric-dependent PBE0 1 at rest and 3 in the snapshot. So those four gaps may not all end on the same level. With 1 empty level passed over in each, and the same filled ones, the gaps would be 3.89, 4.94, 6.02 and 5.49 eV. Our DFT code is version 0.2.0, and VASP is version 6.6.1, in our patched build r10. PET-MAD gives forces in two ways, as the gradient of its energy and by a quicker direct prediction, which needn't agree with it. This cell was quenched with the gradient, and the glasses in the method's own check against measurements with the direct forces. The optical permittivity is from r²SCAN in VASP.", "check_against_measurements": {"summary": "This method failed its check, against 20 barriers for holes by photoemission on MoS₂ and WS₂ of one or more layers. A change of insulator was 1.31 eV off (root mean square), where 0.5 was allowed and predicting no change gives 1.28. The values were 1.0 eV off, and the worst, one each of TiO₂ and ZnO, 2.5 eV. Three changes of channel on silica were 0.95 eV off, against 0.57. Six conduction edges by internal photoemission were from 0.4 eV too low to 1.4 eV too high. These figures are from before hydrogen was tethered to the anions in the melt. The channel's gap, which the barrier for electrons subtracts, is unchecked, as are the density, the permittivity and the bonds.", "properties": {}}, "caveats": ["By our own rule, a cell is partly crystallised if its cations' strongest Bragg peak is over half a perfect crystal's. Glassy ones have 0.15 to 0.4 of it, and some lie between.", "The hybrid's gaps of these glasses can miss those of real films by about 2 eV either way. Silica's is 9.9 eV against a measured 8.9 (Afanas'ev and Stesmans, 2000)."], "quench_ps": 13.8, "partly_crystallised": false, "density_g_cm3": 4.003, "optical_permittivity_zz": 3.524, "gap_ev": {"r2scan": 3.888, "hse06": 4.941, "dielectric_dependent_pbe0": 6.021, "dielectric_dependent_pbe0_with_vibrations": 5.812}, "cations": {"Ba": {"anions_around": 6.833, "median_bond_angstrom": 2.792}, "Nb": {"anions_around": 5.25, "median_bond_angstrom": 1.95}}, "largest_force_left_ev_angstrom": 0.051, "structure_from_learned_potential": {"lattice_angstrom": [[12.028, 0.0, 0.0], [0.0, 12.028, 0.0], [0.0, 0.0, 12.028]], "sites_fractional": [["Nb", 0.7107, 0.6357, 0.0114], ["O", 0.1623, 0.3866, 0.4177], ["Nb", 0.3483, 0.3681, 0.7922], ["O", 0.9456, 0.6136, 0.8382], ["O", 0.1481, 0.5612, 0.0051], ["O", 0.191, 0.1619, 0.2472], ["Nb", 0.8612, 0.4199, 0.5748], ["Ba", 0.0119, 0.531, 0.326], ["Nb", 0.9306, 0.766, 0.8397], ["Nb", 0.1705, 0.3974, 0.9783], ["Nb", 0.4924, 0.8647, 0.3079], ["Nb", 0.7055, 0.9986, 0.4881], ["Nb", 0.5888, 0.323, 0.6394], ["O", 0.8908, 0.8366, 0.2302], ["O", 0.117, 0.7978, 0.3268], ["O", 0.9516, 0.2002, 0.3415], ["O", 0.1783, 0.9062, 0.5511], ["O", 0.3977, 0.201, 0.7228], ["Ba", 0.6248, 0.2212, 0.9587], ["O", 0.666, 0.7199, 0.5901], ["O", 0.8655, 0.0162, 0.5564], ["O", 0.425, 0.7937, 0.4531], ["O", 0.8287, 0.4245, 0.748], ["O", 0.8852, 0.4033, 0.1983], ["O", 0.9669, 0.1463, 0.1271], ["O", 0.838, 0.7984, 0.7111], ["Nb", 0.1472, 0.3211, 0.5515], ["O", 0.0688, 0.3377, 0.0694], ["O", 0.6119, 0.7659, 0.3094], ["Nb", 0.3227, 0.0773, 0.2039], ["O", 0.2857, 0.2111, 0.5101], ["O", 0.6899, 0.4078, 0.56], ["O", 0.0624, 0.7942, 0.7831], ["O", 0.5765, 0.9715, 0.3926], ["O", 0.8227, 0.6506, 0.3881], ["Nb", 0.0244, 0.817, 0.1351], ["O", 0.7398, 0.678, 0.1583], ["O", 0.8088, 0.5226, 0.9832], ["O", 0.745, 0.7451, 0.9131], ["O", 0.4763, 0.4136, 0.6942], ["Nb", 0.9066, 0.4518, 0.87], ["O", 0.6382, 0.998, 0.6187], ["O", 0.4128, 0.5446, 0.3959], ["O", 0.9563, 0.824, 0.9939], ["Ba", 0.5885, 0.8352, 0.7583], ["O", 0.2275, 0.5872, 0.2647], ["O", 0.7523, 0.1379, 0.4272], ["Ba", 0.7021, 0.3294, 0.3202], ["O", 0.8624, 0.4209, 0.4263], ["O", 0.0782, 0.9658, 0.1816], ["Nb", 0.2171, 0.6489, 0.1118], ["O", 0.2443, 0.6945, 0.5066], ["O", 0.5596, 0.019, 0.9305], ["O", 0.8598, 0.2566, 0.5872], ["O", 0.5149, 0.425, 0.151], ["O", 0.9713, 0.7757, 0.5151], ["O", 0.0637, 0.1878, 0.5487], ["Nb", 0.0668, 0.8703, 0.4459], ["O", 0.3899, 0.9866, 0.5888], ["O", 0.0255, 0.4154, 0.5972], ["O", 0.4257, 0.1817, 0.2137], ["O", 0.3527, 0.7758, 0.6972], ["Nb", 0.8111, 0.7261, 0.567], ["O", 0.0129, 0.0105, 0.3908], ["Nb", 0.7714, 0.7579, 0.2992], ["Nb", 0.3223, 0.838, 0.5685], ["O", 0.867, 0.317, 0.9499], ["O", 0.4652, 0.3665, 0.9191], ["Ba", 0.1612, 0.6075, 0.72], ["O", 0.1856, 0.7961, 0.0837], ["O", 0.2456, 0.2885, 0.8863], ["Nb", 0.9148, 0.1461, 0.4934], ["O", 0.3005, 0.4985, 0.8518], ["Nb", 0.8909, 0.2873, 0.1043], ["Nb", 0.0444, 0.1013, 0.2523], ["O", 0.7503, 0.235, 0.1326], ["O", 0.0384, 0.6668, 0.1606], ["Nb", 0.4458, 0.4788, 0.0317], ["O", 0.3565, 0.9757, 0.311], ["O", 0.5702, 0.5781, 0.9808], ["O", 0.6512, 0.2544, 0.7522], ["O", 0.3323, 0.0183, 0.0579], ["O", 0.527, 0.9171, 0.1593], ["O", 0.4572, 0.8127, 0.9363], ["Nb", 0.4663, 0.936, 0.0139], ["O", 0.0589, 0.4237, 0.8525], ["O", 0.5278, 0.2188, 0.5285], ["O", 0.3828, 0.7535, 0.2544], ["Nb", 0.3989, 0.1435, 0.5844], ["Nb", 0.328, 0.6617, 0.3732], ["Ba", 0.3343, 0.3678, 0.29], ["O", 0.3626, 0.6165, 0.0666], ["O", 0.2982, 0.4082, 0.0766], ["O", 0.7701, 0.8536, 0.4389], ["O", 0.246, 0.3809, 0.6629], ["O", 0.8619, 0.5829, 0.5979]]}, "structure_after_r2scan": {"lattice_angstrom": [[11.691, -0.351, -0.236], [-0.351, 12.16, -0.409], [-0.236, -0.409, 12.021]], "sites_fractional": [["Nb", 0.7221, 0.6448, 0.0039], ["O", 0.1573, 0.4007, 0.4159], ["Nb", 0.3682, 0.3833, 0.7883], ["O", 0.9638, 0.6203, 0.8376], ["O", 0.1626, 0.543, 0.0246], ["O", 0.1831, 0.1738, 0.2552], ["Nb", 0.8625, 0.4238, 0.5715], ["Ba", 0.007, 0.5532, 0.3425], ["Nb", 0.9438, 0.7692, 0.8486], ["Nb", 0.1787, 0.3842, 0.9672], ["Nb", 0.4755, 0.8644, 0.3022], ["Nb", 0.7016, 0.9926, 0.5044], ["Nb", 0.5884, 0.3223, 0.6341], ["O", 0.9182, 0.8289, 0.2688], ["O", 0.1339, 0.7979, 0.3276], ["O", 0.943, 0.1988, 0.3484], ["O", 0.1504, 0.902, 0.5459], ["O", 0.416, 0.226, 0.6962], ["Ba", 0.6231, 0.2039, 0.9308], ["O", 0.6587, 0.7165, 0.5931], ["O", 0.8672, 0.0227, 0.5714], ["O", 0.4099, 0.8025, 0.4539], ["O", 0.825, 0.4378, 0.746], ["O", 0.9119, 0.3904, 0.1926], ["O", 0.9572, 0.1346, 0.1281], ["O", 0.8563, 0.8012, 0.7122], ["Nb", 0.1507, 0.3448, 0.5496], ["O", 0.0755, 0.3051, 0.0408], ["O", 0.6008, 0.7725, 0.2992], ["Nb", 0.2966, 0.066, 0.2038], ["O", 0.283, 0.2313, 0.4913], ["O", 0.6896, 0.3992, 0.5487], ["O", 0.0809, 0.8089, 0.8071], ["O", 0.5691, 0.9661, 0.3996], ["O", 0.7874, 0.6389, 0.3723], ["Nb", 0.0427, 0.8096, 0.1494], ["O", 0.7459, 0.7142, 0.1454], ["O", 0.8282, 0.5385, 0.989], ["O", 0.7483, 0.7423, 0.8981], ["O", 0.5041, 0.4308, 0.7069], ["Nb", 0.9104, 0.4586, 0.871], ["O", 0.6332, 0.991, 0.6333], ["O", 0.4126, 0.5477, 0.4149], ["O", 0.9611, 0.817, 0.0112], ["Ba", 0.5742, 0.8264, 0.7637], ["O", 0.2244, 0.5725, 0.2725], ["O", 0.75, 0.1252, 0.4366], ["Ba", 0.7038, 0.2974, 0.314], ["O", 0.8669, 0.4149, 0.423], ["O", 0.0987, 0.9704, 0.198], ["Nb", 0.2351, 0.6442, 0.131], ["O", 0.2336, 0.6889, 0.515], ["O", 0.5379, 1.0, 0.9288], ["O", 0.8661, 0.2659, 0.5893], ["O", 0.5318, 0.4214, 0.16], ["O", 0.96, 0.7579, 0.4879], ["O", 0.0701, 0.2057, 0.5547], ["Nb", 0.043, 0.8673, 0.4233], ["O", 0.3669, 0.0021, 0.5679], ["O", 0.033, 0.4359, 0.6028], ["O", 0.4105, 0.1696, 0.2178], ["O", 0.3429, 0.8085, 0.6966], ["Nb", 0.8078, 0.7261, 0.5729], ["O", 0.0041, 0.0178, 0.3951], ["Nb", 0.764, 0.7597, 0.3044], ["Nb", 0.301, 0.8503, 0.5641], ["O", 0.8631, 0.3253, 0.9409], ["O", 0.4786, 0.3601, 0.9185], ["Ba", 0.181, 0.621, 0.7454], ["O", 0.1991, 0.7889, 0.096], ["O", 0.2514, 0.2928, 0.8579], ["Nb", 0.9172, 0.1467, 0.5014], ["O", 0.3237, 0.5049, 0.8669], ["Nb", 0.8988, 0.2795, 0.0893], ["Nb", 0.0343, 0.1054, 0.2579], ["O", 0.7502, 0.2278, 0.111], ["O", 0.0437, 0.662, 0.1643], ["Nb", 0.4595, 0.4691, 0.0416], ["O", 0.343, 0.9718, 0.308], ["O", 0.5784, 0.5743, 0.9821], ["O", 0.6632, 0.2513, 0.7326], ["O", 0.3069, 0.0092, 0.0533], ["O", 0.5041, 0.908, 0.155], ["O", 0.4173, 0.7978, 0.93], ["Nb", 0.4364, 0.9244, 0.01], ["O", 0.0638, 0.4276, 0.8501], ["O", 0.5283, 0.2184, 0.5044], ["O", 0.3622, 0.7406, 0.2573], ["Nb", 0.3915, 0.1549, 0.5575], ["Nb", 0.3242, 0.6554, 0.3897], ["Ba", 0.3316, 0.3629, 0.2907], ["O", 0.3787, 0.6008, 0.0881], ["O", 0.3103, 0.3891, 0.0709], ["O", 0.7636, 0.8509, 0.4508], ["O", 0.266, 0.4073, 0.6565], ["O", 0.8569, 0.5859, 0.5924]]}, "run_times": ["r²SCAN and HSE06 on the channel in our DFT code, 2 runs (3 to 12 atoms): 22 to 28 s each on 16 vCPUs (AMD EPYC, Intel Xeon).", "melt and quench of the film with PET-MAD, 16 runs (124 atoms): 1,020 to 2,087 s each on 4 vCPUs (AMD EPYC, Intel Xeon).", "relaxation of the sheet on the film with PET-MAD and D3, 16 runs (160 atoms): 394 to 878 s each on 4 vCPUs (AMD EPYC).", "r²SCAN+rVV10 relaxation of the stack in our DFT code, 16 runs (160 atoms): 66 to 257 s each on 16 vCPUs (AMD EPYC, Intel Xeon).", "melt, quench and vibrations of the glass with PET-MAD, on its energy's gradient, 6 runs (96 atoms): 2,501 to 3,493 s each on 4 vCPUs (AMD EPYC).", "r²SCAN relaxation of the glass in our DFT code, 6 runs (96 atoms): 275 to 470 s each on 16 vCPUs (AMD EPYC, Intel Xeon).", "levels of the glass in our DFT code, once with HSE06 and twice with dielectric-dependent PBE0, 6 runs (96 atoms): 262 to 711 s each on 16 vCPUs (AMD EPYC, Intel Xeon)."]}